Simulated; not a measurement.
{"formula": "CuWO3F2", "space_group": "P2_1/m", "property": "Bader charges", "method": {"name": "r²SCAN, with Bader's analysis of the density", "program": "our DFT code", "known_error": "In our tests on over 100 crystals, our DFT code's and VASP's mean charges of an element differed by 0.01 e in the median, and by about 0.3 e at most, in perchlorates, where our DFT code's match a calculation with all the electrons."}, "notes": ["Sites are numbered by element in the order of the structure's list, and are given only where an element's atoms differ by 0.05 e or more.", "A Bader charge is not an oxidation state: in a salt it's usually smaller, and in an alloy it also counts how the atoms share the space.", "Our own script averages the atoms' charges, and gives any maximum of the density on a bond between two like atoms of a non-metal or metalloid to those atoms.", "The values leave out spin–orbit coupling.", "The remaining notes are on the crystal's structure and ground state.", "r²SCAN can choose the wrong magnetic order, or give one to a crystal that really has none."], "caution": "The crystal's structure or ground state is in some doubt; see the notes after the results.", "structure": {"cell": {"a": 3.69, "b": 9.606, "c": 5.219, "beta": 106.03}, "sites": [["Cu", "2a", 0, 0, 0], ["W", "2e", 0.2136, 0.25, 0.5305], ["O", "2e", 0.7441, 0.25, 0.6144], ["O", "4f", 0.1244, 0.1094, 0.3081], ["F", "4f", 0.3414, 0.1105, 0.8558]], "relaxed_in": "r²SCAN", "starting_structure": "a calculated one from the Materials Project"}, "values": {"mean_charges_e": {"Cu": 1.4, "W": 3.18, "O": -1.04, "F": -0.73}, "charges_of_unlike_sites_e": {"O1": -1.13, "O2": -0.99}, "mean_basin_volumes_Å3": {"Cu": 9.8, "W": 9.0, "O": 14.8, "F": 12.8}}, "ground_state": {"method": "r²SCAN", "program": "our DFT code", "energy_above_hull_meV_per_atom": 0, "magnetic_order": "antiferromagnetic"}, "notes_on_the_results": {"notes": ["The remaining notes are on the crystal's structure and ground state.", "Without a U, the gap in r²SCAN of a compound with moments on an open d shell can be several times too narrow."]}, "run_times": {"this_property": ["Our DFT code, r²SCAN single point with Bader charges (28 atoms, 108 k-points, spin-polarised): 69 s on 16 vCPUs (AMD EPYC)."]}}